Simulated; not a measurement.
{"formula": "AlGeTe", "space_group": "R-3m", "property": "phonon spectrum", "method": {"name": "harmonic phonons by finite displacements in r²SCAN+rVV10", "program": "The DFT code for the forces and phonopy 4.13 for the interpolation, with our own scripts for the force constants and sums", "known_error": "In our tests of r²SCAN on insulators without moments, the highest optical frequency at Γ, without any longitudinal shift, was typically 1.3% from the measured one (91 crystals) and the entropy at 298 K 1.2% (62), with nine in ten within about 6 and 4%, but one soft polar mode was 30% too low."}, "notes": ["The force constants are from frozen waves at 4 distinct wavevectors, on a superlattice that is at least 8 Å across.", "The LO–TO splitting is from Born charges and ε∞ found by perturbation theory with r²SCAN.", "The sums over the modes are given whether or not the crystal survives to each temperature, and leave out anharmonicity and thermal expansion.", "An instability between the calculated wavevectors could be missed, as could a weak one to a uniform strain.", "The Debye temperature is that of a Debye spectrum with the same mean frequency, and can lie far from the usual one, which rests on the sound waves.", "The dispersion's lines are in the reciprocal axes of the conventional cell, and run from Γ up to the wave that doubles the primitive cell. A point with * is interpolated, which is least sure for the lowest branches, and can make a real mode imaginary. At ζ = 0 the longitudinal modes have their shift for that direction. On a superlattice under 10 Å across, a low mode with * can be off by half or more, as one was in our test of HfVGe.", "Wavevectors q are in the reciprocal axes of the conventional cell.", "The values leave out spin–orbit coupling.", "The remaining notes are on the crystal's structure and ground state.", "Without spin–orbit coupling, a narrow gap in r²SCAN+rVV10 of a compound of Sb, Te, Hg or Tl can be too wide as well as too narrow."], "caution": "Some of these results are doubtful; see the notes after them.", "structure": {"cell": {"a": 4.055, "c": 35.526}, "sites": [["Al", "6c", 0, 0, 0.2472], ["Ge", "6c", 0, 0, 0.1782], ["Te", "6c", 0, 0, 0.3839]], "relaxed_in": "r²SCAN+rVV10", "starting_structure": "a calculated one, made by putting other elements into a structure from the Materials Project or the Crystallography Open Database and relaxing it with the learned potential PET-OMat"}, "values": {"has_imaginary_modes": false, "highest_frequency_cm-1": 405, "optical_frequencies_at_gamma_cm-1": [45, 45, 57, 57, 83, 143, 237, 266, 266, 267, 267, 269, 269, 398, 405], "frequencies_at_zone_boundary_cm-1": {"q = (0, 0, 3/2)": [16, 16, 29, 41, 41, 58, 58, 75, 144, 237, 266, 266, 267, 267, 269, 269, 405, 405], "q = (1/2, 0, 1/2)": [53, 61, 69, 73, 84, 93, 102, 152, 153, 227, 231, 251, 258, 260, 314, 318, 381, 381], "q = (0, 1/2, 1)": [54, 59, 73, 75, 83, 91, 100, 153, 153, 227, 231, 251, 257, 261, 310, 323, 379, 380]}, "dispersion_cm-1": {"(ζ, 0, 0)": {"ζ = 0": [0, 0, 0, 45, 45, 57, 57, 83, 143, 237, 266, 267, 267, 269, 269, 287, 398, 405], "ζ = 3/8*": [50, 55, 69, 73, 77, 81, 109, 144, 148, 215, 247, 254, 258, 263, 309, 315, 381, 384], "ζ = 3/4*": [42, 44, 52, 57, 74, 79, 98, 120, 140, 220, 259, 260, 262, 265, 299, 303, 387, 390], "ζ = 9/8*": [24, 28, 40, 47, 62, 63, 74, 87, 141, 231, 265, 266, 266, 268, 282, 287, 396, 400], "ζ = 3/2": [54, 59, 73, 75, 83, 91, 100, 153, 153, 227, 231, 251, 257, 261, 310, 323, 379, 380]}, "(ζ, ζ, 0)": {"ζ = 0": [0, 0, 0, 45, 45, 57, 57, 83, 143, 237, 266, 267, 267, 269, 269, 287, 398, 405], "ζ = 1/6*": [41, 55, 60, 70, 73, 90, 97, 124, 141, 217, 255, 259, 263, 269, 302, 303, 384, 388], "ζ = 1/4*": [54, 56, 66, 89, 97, 99, 111, 143, 146, 215, 237, 253, 271, 276, 304, 306, 377, 379], "ζ = 1/3*": [56, 63, 70, 70, 110, 111, 127, 145, 145, 222, 222, 251, 288, 291, 292, 294, 375, 375], "ζ = 1/2": [54, 59, 73, 75, 83, 91, 100, 153, 153, 227, 231, 251, 257, 261, 310, 323, 379, 380]}, "(0, 0, ζ)": {"ζ = 0": [0, 0, 0, 45, 45, 57, 57, 83, 143, 237, 266, 266, 267, 267, 269, 269, 405, 405], "ζ = 3/8*": [6, 6, 10, 44, 44, 57, 57, 82, 144, 237, 266, 266, 267, 267, 269, 269, 405, 405], "ζ = 3/4*": [11, 11, 19, 43, 43, 58, 58, 79, 144, 237, 266, 266, 267, 267, 269, 269, 405, 405], "ζ = 9/8*": [14, 14, 26, 42, 42, 58, 58, 77, 144, 237, 266, 266, 267, 267, 269, 269, 405, 405], "ζ = 3/2": [16, 16, 29, 41, 41, 58, 58, 75, 144, 237, 266, 266, 267, 267, 269, 269, 405, 405]}}, "density_of_states": {"bin_width_cm-1": 25, "percent_of_modes": [1, 5, 16, 12, 6, 8, 1, 0, 5, 4, 18, 4, 8, 0, 0, 11, 0]}, "mean_frequency_cm-1": 189, "mean_frequency_by_element_cm-1": {"Al": 285, "Ge": 181, "Te": 102}, "debye_temperature_of_the_mean_frequency_K": 363, "widest_gap_cm-1": 61, "branch_groups": [{"branches": 9, "range_cm-1": [0, 153], "kinetic_energy_percent": {"Te": 60, "Ge": 32}}, {"branches": 7, "range_cm-1": [214, 323], "kinetic_energy_percent": {"Al": 52, "Ge": 40}}, {"branches": 2, "range_cm-1": [375, 405], "kinetic_energy_percent": {"Al": 81, "Ge": 16}}], "zero_point_energy_meV_per_atom": 35.2, "vibrational_free_energy_meV_per_atom": {"50 K": 34, "100 K": 30, "200 K": 9, "298 K": -21, "600 K": -156, "1000 K": -394}, "vibrational_entropy_J_per_K_mol_atoms": {"50 K": 5.2, "100 K": 12.9, "200 K": 25.3, "298 K": 34.0, "600 K": 50.6, "1000 K": 63.2}, "isochoric_heat_capacity_J_per_K_mol_atoms": {"50 K": 8.1, "100 K": 14.5, "200 K": 20.7, "298 K": 22.8, "600 K": 24.4, "1000 K": 24.7}, "isochoric_specific_heat_at_298_K_J_per_g_K": 0.301, "mean_on_site_force_constant_N_per_m": {"Al": 143, "Ge": 175, "Te": 114}, "rms_displacement_along_one_axis_at_298_K_Å": {"Al": 0.118, "Ge": 0.111, "Te": 0.116}, "rms_displacement_along_one_axis_at_0_K_Å": {"Al": 0.055, "Ge": 0.044, "Te": 0.042}, "rms_displacement_by_axis_at_298_K_Å": {"Al": {"c": 0.122, "perpendicular to c": 0.116}, "Ge": {"c": 0.115, "perpendicular to c": 0.109}, "Te": {"c": 0.132, "perpendicular to c": 0.108}}}, "ground_state": {"method": "r²SCAN+rVV10", "program": "dft", "energy_above_hull_meV_per_atom": 0, "magnetic_order": "none"}, "notes_on_the_results": {"notes": ["The optical frequencies at Γ are without the shift of the longitudinal modes, which takes none above the highest.", "The zone's boundary is listed only where a wave doubles the cell. The softest mode there has 52% of its kinetic energy on Te, 36% on Ge and 11% on Al, and moves the atoms mostly perpendicular to c.", "The displacements are rough, since they rest on long waves that slide layers, chains or molecules past one another."]}, "run_times": {"this_property": ["r²SCAN+rVV10 single point (6 atoms, 392 k-points): 12 s on 4 vCPUs (AMD EPYC).", "r²SCAN+rVV10 single point, 22 runs: from 13 s (6 atoms, 392 k-points) to 27 s (12 atoms, 196 k-points) on 16 vCPUs (AMD EPYC), summing to 7.5 min.", "r²SCAN DFPT permittivity and Born charges with their ground state (6 atoms, 128 k-points, 432-point k-mesh for the density and further k-points of its own for the field's response): 89 s on 4 vCPUs (AMD EPYC 9R45).", "phonopy, phonon spectrum and thermal properties from given force constants (6 atoms): 2 s on 4 vCPUs (AMD EPYC).", "phonopy, phonon density of states from given force constants (6 atoms): 2 s on 4 vCPUs (AMD EPYC).", "phonopy, phonon dispersion from given force constants (6 atoms): 1 s on 4 vCPUs (AMD EPYC).", "Together these used 2.1 vCPU-hours."]}}